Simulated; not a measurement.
{"series": "Crystals of W with 1 ligand bound by 1 N, 1 ligand bound by 2 N, 1 ligand bound by 5 C", "what_changes": "the ligands, or the crystal's form", "about": "These values are gathered from the members' own records, and the series may have further members that aren't given here. A pair of members is compared in the methods that have both. The methods disagree on it if two put it in opposite orders, each by more than any stated margin, and it's otherwise too close to tell if one is within that margin. Signs are counted likewise. A percentage is null where the mean size is within the margin. Agreement between methods doesn't show that they're right.", "quantities": [{"quantity": "the static energy of sublimation, in kJ/mol", "methods_and_checks": ["Plane-wave PAW DFT in VASP 6.6.1, at 520 eV, without spin–orbit coupling. rev-vdW-DF2 relaxed the crystal, with its cell and in its starting symmetry unless a mode at Γ proved clearly unstable, and the free molecule. r²SCAN-D4, r²SCAN+rVV10 and, in all but the dearest crystals, PBE0-D4 are single points on those structures. The compound is taken to stay this crystal and to evaporate whole: melting, other crystal forms, the loss of a ligand and decomposition weren't calculated, so a value doesn't show that it can be sublimed. In a check against measurements, rev-vdW-DF2 met our marks for enthalpies and temperatures, but missed our mark for changes between like compounds. They're mostly halides, carbonyls, cyclopentadienyls and β-diketonates, with no amide or alkoxide. Some vibrations, single points and gases' shapes were redone after its first scores. On 69 measured crystals the enthalpy's mean error was 13% in rev-vdW-DF2, 13% in r²SCAN-D4, 19% in r²SCAN+rVV10 and 11% in PBE0-D4, with biases of +8%, +3%, +17% and +3%. Part of that is the measurements', as two of one compound differ by 13% on average, in the 39 that have several. In rev-vdW-DF2 the change between 92 like pairs was off by 14 kJ/mol (81% of its mean size), with the right sign in 40 of the 53 changes of 10 kJ/mol or more. On 29, the kelvins at which a measured pressure is reached were off by 8%, 12%, 8% and 12%, in that order of methods, and the pressures by a mean 1.0, 1.6, 1.0 and 1.7 powers of ten. For the 16 metal-organics, hypothetical packings included, log10 of the calculated pressure over the measured one averaged +1.2, +1.9, +0.1 and +2.4, and 9 M(acac)3's entropies of sublimation were 12 to 20% too high, which r²SCAN+rVV10's high enthalpies offset. Hypothetical packings were off by 24% in 25 enthalpies and 15% in 6 temperatures, in rev-vdW-DF2. The worst temperature, ZrBr4's, was off by -44%."], "members": [{"member": "W(iPr-amd)(C5Me5)(NtBu) (iPr-amd is CC(C)N=C(C)[N-]C(C)C; C5Me5 is Cc1c(C)c(C)[c-](C)c1C; NtBu is CC(C)(C)[N-2]) in Pnma, COD 4083753", "rev-vdW-DF2": 132.6, "r²SCAN-D4": 113.7, "r²SCAN+rVV10": 134.1, "PBE0-D4": 108.1}, {"member": "W(iPr-amd)(C5Me5)(C3H9NSi) (iPr-amd is CC(C)N=C(C)[N-]C(C)C; C5Me5 is Cc1c(C)c(C)[c-](C)c1C; C3H9NSi is C[Si](C)(C)[N-2]) in P2_1/c, COD 4083751", "rev-vdW-DF2": 139.7, "r²SCAN-D4": 123.5, "r²SCAN+rVV10": 143.6, "PBE0-D4": 116.8}], "agreement": {"margin": 2.0, "all methods": {"on_each_member's_sign": {"agree": 2, "disagree": 0}, "on_each_pair's_order": {"agree": 1, "disagree": 0}}, "r²SCAN-D4 against rev-vdW-DF2": {"on_each_member's_sign": {"agree": 2, "disagree": 0}, "on_each_pair's_order": {"agree": 1, "disagree": 0}, "mean_difference": -17.5, "mean_absolute_difference_as_percent_of_the_mean_size": 12.9, "mean_absolute_difference_in_changes_between_members_as_percent_of_their_mean_size": 38.0}, "r²SCAN+rVV10 against rev-vdW-DF2": {"on_each_member's_sign": {"agree": 2, "disagree": 0}, "on_each_pair's_order": {"agree": 1, "disagree": 0}, "mean_difference": 2.7, "mean_absolute_difference_as_percent_of_the_mean_size": 2.0, "mean_absolute_difference_in_changes_between_members_as_percent_of_their_mean_size": 33.8}, "PBE0-D4 against rev-vdW-DF2": {"on_each_member's_sign": {"agree": 2, "disagree": 0}, "on_each_pair's_order": {"agree": 1, "disagree": 0}, "mean_difference": -23.7, "mean_absolute_difference_as_percent_of_the_mean_size": 17.4, "mean_absolute_difference_in_changes_between_members_as_percent_of_their_mean_size": 22.5}}}]}